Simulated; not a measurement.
{"formula": "C14H16CuN2O6", "space_group": "P-1", "property": "orbital make-up of the electronic states", "method": {"name": "r²SCAN+rVV10, with Löwdin's projections of the states", "program": "our DFT code", "known_error": "In our tests on 61 crystals, our DFT code and VASP agreed within 0.05 eV on a centre and 1 point on a share nine times in ten, but another choice of orbitals often changes a share by 10 to 60% of itself, and typically moves a centre by 0.1 eV, or by 0.3 for an early metal's d and 0.7 for a metal's p."}, "notes": ["Our DFT code projects the states on free atoms' orbitals, made orthogonal by Löwdin's method, and our own script averages over energy, so counts and shares are approximate.", "A shell's centre is the mean energy of the middle 80% of its filled states, over all its element's atoms, and its marks are the means around their 10% and 90% points. Its count includes its share of the bonds, so a formally empty shell has one too.", "Energies are from the valence-band top, and states are counted down to −12 eV. A shell may have gaps between its marks, so its centre is a mean and needn't be a level. Weight in a distant band can pull a mark far out, and the centre too.", "The shares of the highest filled and the lowest empty state are means over any states that are degenerate with them. Those within 0.3 eV can differ, since a flatter band nearby can outweigh that state.", "The rest of the states lies in shells that aren't named, such as most elements' outer s, or in no orbital, as between the atoms. Most metals' empty p shells aren't projected on, so their neighbours' counts and shares take in part of that weight.", "The remaining notes are on the crystal's structure and ground state.", "r²SCAN binds monovalent Cu in oxides too weakly against divalent Cu and the metal, by about 0.1 eV for each Cu atom in our test against measurement. So it makes Cu₂O unstable against CuO and Cu, though the real one is stable.", "Without a U, the gap in r²SCAN+rVV10 of a compound with moments on an open d shell can be several times too narrow.", "r²SCAN+rVV10 can choose the wrong magnetic order, or give one to a crystal that really has none."], "caution": "Some of these results are doubtful; see the notes after them.", "structure": {"cell": {"a": 8.676, "b": 10, "c": 9.971, "alpha": 115.14, "beta": 100.08, "gamma": 100.72}, "sites": [["N", "2i", 0.104, 0.1518, 0.9414], ["N", "2i", 0.2248, 0.4952, 0.5754], ["H", "2i", 0.0405, 0.3257, 0.1069], ["H", "2i", 0.14, 0.8399, 0.2943], ["H", "2i", 0.1369, 0.5741, 0.1543], ["H", "2i", 0.1303, 0.9468, 0.4865], ["H", "2i", 0.1704, -0.0117, 0.7688], ["H", "2i", 0.1679, 0.265, 0.4141], ["H", "2i", 0.3084, 0.8915, 0.4534], ["H", "2i", 0.3103, 0.18, 0.6962], ["H", "2i", 0.3162, 0.4566, 0.8421], ["H", "2i", 0.2975, 0.7234, 0.744], ["H", "2i", 0.3742, 0.1486, 0.3845], ["H", "2i", 0.341, 0.5243, 0.2871], ["H", "2i", 0.3895, 0.8002, 0.1267], ["H", "2i", 0.4168, 0.28, 0.1586], ["H", "2i", 0.481, 0.8941, 0.0337], ["H", "2i", 0.5184, 0.994, 0.2384], ["Cu", "1a", 0, 0, 0], ["Cu", "1g", 0, 0.5, 0.5], ["C", "2i", 0.1036, 0.2987, 0.0185], ["C", "2i", 0.1107, 0.7077, 0.4155], ["C", "2i", 0.1757, 0.1092, 0.8274], ["C", "2i", 0.1806, 0.413, 0.9864], ["C", "2i", 0.1747, 0.8559, 0.4117], ["C", "2i", 0.2523, 0.2164, 0.7882], ["C", "2i", 0.2561, 0.3695, 0.8683], ["C", "2i", 0.2633, 0.3633, 0.5079], ["C", "2i", 0.2785, 0.965, 0.1078], ["C", "2i", 0.3368, 0.6209, 0.6936], ["C", "2i", 0.4193, 0.3514, 0.5556], ["C", "2i", 0.4275, 0.9118, 0.1287], ["C", "2i", 0.4938, 0.6169, 0.7469], ["C", "2i", 0.4634, 0.5179, 0.3226], ["O", "2i", 0.0875, 0.7161, 0.5412], ["O", "2i", 0.0833, 0.5798, 0.2981], ["O", "2i", 0.1829, 0.906, 0.9719], ["O", "2i", 0.1847, 0.5605, 0.0653], ["O", "2i", 0.2484, 0.0631, 0.2226], ["O", "2i", 0.4575, 0.2192, 0.4891]], "relaxed_in": "r²SCAN+rVV10", "starting_structure": "a measured one from the Crystallography Open Database"}, "values": {"filled_shells": {"N 2p": {"electrons_per_atom": 3.6, "centre_eV": -5.37, "lower_mark_eV": -10.2, "upper_mark_eV": -2.1}, "H 1s": {"electrons_per_atom": 0.6, "centre_eV": -6.19, "lower_mark_eV": -10.0, "upper_mark_eV": -3.8}, "Cu 3d": {"electrons_per_atom": 9.3, "centre_eV": -2.18, "lower_mark_eV": -4.4, "upper_mark_eV": -0.9}, "C 2p": {"electrons_per_atom": 2.7, "centre_eV": -5.59, "lower_mark_eV": -9.9, "upper_mark_eV": -1.8}, "O 2p": {"electrons_per_atom": 4.7, "centre_eV": -4.24, "lower_mark_eV": -8.4, "upper_mark_eV": -1.3}}, "shares_within_0.3_eV_of_the_valence_band_top_percent": {"O 2p": 32, "Cu 3d": 32, "N 2p": 19, "C 2p": 7, "H 1s": 2, "the rest": 8}, "shares_within_0.3_eV_of_the_conduction_band_bottom_percent": {"Cu 3d": 57, "O 2p": 19, "N 2p": 12, "C 2p": 3, "H 1s": 2, "the rest": 8}, "shares_of_the_highest_filled_state_percent": {"Cu 3d": 32, "O 2p": 32, "N 2p": 19, "C 2p": 6, "H 1s": 2, "the rest": 9}, "shares_of_the_lowest_empty_state_percent": {"Cu 3d": 57, "O 2p": 19, "N 2p": 12, "C 2p": 3, "H 1s": 2, "the rest": 8}, "other_spins_edge_below_the_valence_band_top_eV": 0.52, "other_spins_edge_above_the_conduction_band_bottom_eV": 1.14, "top_and_bottom_have_opposite_spins": true}, "ground_state": {"method": "r²SCAN+rVV10", "program": "our DFT code", "energy_above_hull_meV_per_atom": 190, "magnetic_order": "ferromagnetic", "kind_of_order_is_decided_in_this_method": false}, "notes_on_the_results": {"notes": ["What a shell has below the lowest energy that is counted, as in the 2s bands of N, O and F, is left out, so its count can be short. That limit may run through a band here, so the marks and centres of N 2p and H 1s may depend on it.", "The remaining notes are on the crystal's structure and ground state.", "Its volume ends 8% smaller than in the measured structure from which it began. The calculation leaves out thermal and zero-point expansion.", "The magnetic order is undecided, since the lowest states are too close to rank with confidence."]}, "run_times": {"this_property": ["Our DFT code, r²SCAN+rVV10 single point with density of states (78 atoms, 3×3×3 k-mesh, 7×7×7 k-mesh for the density of states, spin-polarised): 12 min on 16 vCPUs (Intel Xeon)."]}}